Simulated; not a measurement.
{"subject": "Segregation of C as an interstitial to the metastable form of the coincidence interface of IrAl(110) with O-terminated α-quartz SiO2(0001)", "series": ["Guests as interstitials at the metastable form of the coincidence interface of IrAl(110) with O-terminated α-quartz SiO2(0001), in which the guest changes", "C as an interstitial at the interfaces of IrAl (CsCl type), in which the other material or the faces that meet changes"], "method": "Plane-wave PAW r²SCAN, at a cutoff of 570 eV, with no spin–orbit coupling, zero-point energy or entropy. The periodic cell has 228 sites and one guest for every 1.27 nm² of the interface, 8.5 Å from its images. Its size is fixed, and its second interface, whose atoms are held, is 12.9 Å away across the IrAl. The learned potential PET-MAD proposed forms at the interface from 66 starts. r²SCAN relaxed 6 of those forms, mostly the likeliest to be lowest. The perfect crystal, in a cell of 128 sites, was searched likewise. Throughout, the perfect crystal included, the guest is an added atom. It may prefer another sort of site, which isn't compared here. A guest beside a vacancy wasn't tried, and a large one may lie lower there. Nor was it tried on the sites of the SiO2 or inside that, where it may lie lower. Relaxations ran to 0.015 eV/Å, looser than the program's default, on 3 k-points with a Gaussian smearing of 0.25 eV. Each energy is a single point on 19 k-points, at a smearing of 0.15 eV, with a search for lower electronic states, extrapolated to no smearing. In those the program solves a few k-points and interpolates to the rest, which isn't its default, and the search's trials take a coarser mesh. The other cells' meshes are about as dense. The other methods are such single points on r²SCAN's lowest structures, scaled to their own volume of IrAl: PBEsol (510 eV, lengths × 0.9984) and RPBE (510 eV, lengths × 1.0128). Neighbours are an element's atoms up to 1.25 times as far as its nearest. A segregation energy is a form's energy less that of the guest's lowest form in the perfect crystal, so a negative one means that the interface binds it. The perfect crystal's two low forms were also relaxed in r²SCAN in a cell of 432 sites, where that method puts the other one lower. That changes its lowest energy by -0.18 eV in r²SCAN, and the segregation energies count from there. PBEsol and RPBE take r²SCAN's change. Whether the guest would dissolve or precipitate isn't tested.", "known_errors": "In our tests on 6 cases at interfaces, twice the area moved the lowest segregation energy by 0.04 eV on average (8% of the mean size, and at most 0.11 eV), and the change in the work of separation by 0.07 eV on average (8% of the mean size, and at most 0.18 eV). Harder searches on other potentials found a form over 0.05 eV lower, in the bulk or at the interface, in none of 20 random cases, and on the faces in 4 of 20. None of those tests had a compound wire or SiO2. An added guest in a conducting compound has many forms. Perfect IrAl is barely stable against vacancies, and in r²SCAN slightly unstable. ", "lab_check": "Too few measurements could be compared to pass or fail our segregation energies at interfaces. Against the only one, a loosely measured enthalpy at Al's interface with Al₂O₃, r²SCAN bound the guest too weakly, by 57% of the measured size.", "clean_interface": {"method": "r²SCAN", "surface_cells_of_wire_and_partner": [10, 6], "angle_between_their_shortest_lattice_vectors_deg": 0.0, "wire_strain_percent": 0, "partner_principal_strains_percent": [1.4, -0.6], "wire_thickness_A": 12.9, "partner_thickness_A": 11.5, "wire_atoms_in_a_full_layer": 20, "wire_atoms_added_at_the_interface": 6, "wires_outer_layers": [{"atoms": 6, "spacing_from_the_partners_first_layer_A": 0.52}, {"atoms": 20, "spacing_from_the_partners_first_layer_A": 2.44}], "pairs_across_the_interface": {"Al-O": {"shortest_A": 1.7, "within_2.24_A": {"pairs_per_nm2": 13.4, "mean_A": 1.83}}, "Al-Si": {"shortest_A": 3.05}, "Ir-O": {"shortest_A": 2.27, "within_2.48_A": {"pairs_per_nm2": 0.8, "mean_A": 2.27}}, "Ir-Si": {"shortest_A": 3.68}}, "work_of_separation_J_m2": 6.34, "parted_face": "The faces keep the interface's own arrangement or number of atoms, so they aren't both perfect.", "work_of_adhesion_against_a_perfect_face_J_m2": 5.12, "work_of_parting_one_layer_within_the_wire_J_m2": 3.81, "bonds_that_the_partners_bare_face_formed_A": {"O-O": [1.61, 1.61, 1.61, 1.61, 1.62, 1.62]}, "partner": "Every layer of it has distorted, by 0.19 to 0.88 Å.", "found_by": "learned potentials' searches over translations and the number of the wire's formula units, with the lowest forms relaxed in r²SCAN. The orientation and termination were chosen, and the interface was kept sharp.", "antisites": "The clean interface already has Ir on sites of the crystal's Al (1.3 to 1.4 Å from the plane). Sites here are named by their atoms in the clean cell. So a guest or vacancy in such an atom's place is really on the other sublattice, and its binding includes that antisite's removal, while the other element in its place restores the crystal's order."}, "doubts": ["Some of these results are doubtful; see the notes after them."], "in_the_perfect_crystal": [{"form": "interstitial", "r²SCAN": {"nearest_site_of_the_clean_cell_A": 1.5, "guest_to_neighbours_A": {"Al": [1.84, 1.84], "Ir": [2.18, 2.18, 2.18, 2.18]}, "guest_Voronoi_volume_A3": 8.8, "largest_move_of_the_host_A": 0.34, "guest_Bader_charge_e": -1.79}}, {"form": "interstitial", "r²SCAN": {"nearest_site_of_the_clean_cell_A": 1.5, "guest_to_neighbours_A": {"Ir": [1.88, 1.88], "Al": [2.1, 2.1, 2.1, 2.11]}, "guest_Voronoi_volume_A3": 8.3, "largest_move_of_the_host_A": 0.38, "guest_Bader_charge_e": -1.98, "above_the_lowest_eV": 0.12}}], "at_the_interface": [{"form": "interstitial, 0.4 Å from the plane", "such_places_per_nm2": 0.79, "r²SCAN": {"nearest_site_of_the_clean_cell_A": 1.8, "guest_to_neighbours_A": {"Ir": [1.83, 1.98, 1.99]}, "guest_Voronoi_volume_A3": 15.3, "largest_move_of_the_host_A": 0.19, "guest_Bader_charge_e": -0.47, "segregation_energy_eV": -4.93}}, {"form": "interstitial, 1.1 Å from the plane", "such_places_per_nm2": 0.79, "r²SCAN": {"nearest_site_of_the_clean_cell_A": 1.59, "guest_to_neighbours_A": {"Ir": [1.9, 1.9, 1.91], "Al": [2.27, 2.49]}, "guest_Voronoi_volume_A3": 13.1, "largest_move_of_the_host_A": 0.36, "guest_Bader_charge_e": -0.87, "segregation_energy_eV": -4.75}}, {"form": "interstitial, 1.5 Å from the plane", "such_places_per_nm2": 0.79, "r²SCAN": {"nearest_site_of_the_clean_cell_A": 1.42, "guest_to_neighbours_A": {"Ir": [1.88, 2.01, 2.01, 2.22], "Al": [2.1]}, "guest_Voronoi_volume_A3": 10.7, "largest_move_of_the_host_A": 0.69, "guest_Bader_charge_e": -0.94, "segregation_energy_eV": -4.6}}, {"form": "interstitial, 1.4 Å from the plane", "such_places_per_nm2": 0.79, "r²SCAN": {"nearest_site_of_the_clean_cell_A": 1.58, "guest_to_neighbours_A": {"Ir": [1.92, 1.96, 2.26], "Al": [2.15, 2.16]}, "guest_Voronoi_volume_A3": 11.5, "largest_move_of_the_host_A": 0.57, "guest_Bader_charge_e": -1.25, "segregation_energy_eV": -4.5}}, {"form": "interstitial, 0.3 Å from the plane", "such_places_per_nm2": 0.79, "r²SCAN": {"nearest_site_of_the_clean_cell_A": 1.11, "guest_to_neighbours_A": {"Ir": [1.86, 1.98, 2.23], "Al": [1.97]}, "guest_Voronoi_volume_A3": 15.0, "largest_move_of_the_host_A": 0.88, "guest_Bader_charge_e": -0.94, "segregation_energy_eV": -4.4}}, {"form": "interstitial, 1.4 Å from the plane", "such_places_per_nm2": 0.79, "r²SCAN": {"nearest_site_of_the_clean_cell_A": 1.56, "guest_to_neighbours_A": {"Ir": [1.9, 2.05, 2.07, 2.24], "Al": [2.08]}, "guest_Voronoi_volume_A3": 11.5, "largest_move_of_the_host_A": 0.54, "guest_Bader_charge_e": -1.01, "segregation_energy_eV": -4.29}}], "lowest_form": {"segregation_energy_eV": {"r²SCAN": -4.93, "PBEsol": -4.58, "RPBE": -4.33}, "agreement": "The methods agree on the sign. In r²SCAN, PBEsol and RPBE the interface binds the guest. They span 0.60 eV, or 12% of the largest."}, "cohesion": {"method": "The cell is parted between its two materials by 13 Å of vacuum, with a dipole correction, and relaxed. The change in the work of separation is the guest's energy on the faces less that in its lowest form at the interface (Rice and Wang's measure), so a positive one strengthens it and a negative one embrittles it. This is ideal brittle parting, with no plasticity, and it matters only as far as the guest gathers there. r²SCAN relaxed 5 of the potential's forms on the faces. The two materials stay joined at the cell's second interface.", "lab_check": "This sort missed its lab check, of the sign of a guest's effect on adhesion. With the guest in the lowest form that counted on either face, r²SCAN (in some cases r²SCAN+rVV10) had the right sign in 12 of 13 cases where it lowers a measured adhesion, and in 6 of 11 where it raises one (3 of 11 before we found values on oxides' faces unsound, and stopped counting them). With the guest kept on the wire's face those were 9 of 13 and 9 of 11. Most of the measurements are loose, and a bare face can be far more reactive than a real one.", "doubts": ["The bare oxygen-rich face is far more reactive than a real one, and the lowest way of pairing its oxygens wasn't searched for.", "Some of these results are doubtful; see the notes after them."], "with_the_guest_on_the_face_of_the_wire": {"form": "added, 1.3 Å beneath the outermost plane of the face of IrAl, though open to the vacuum", "r²SCAN": {"guest_to_neighbours_A": {"Ir": [1.93, 1.93, 1.95], "Al": [2.22, 2.7]}, "largest_move_of_the_host_A": 1.18, "guest_Bader_charge_e": -0.89, "change_in_work_function_eV": -0.05, "segregation_energy_eV": -4.88}, "change_in_work_of_separation_eV_per_guest": {"r²SCAN": 0.05, "PBEsol": 0.03, "RPBE": -0.09}, "at_this_coverage": {"r²SCAN": {"J_m2": 0.01, "percent_of_the_clean_work": 0.1}}, "agreement": "In RPBE it lowers the work of this parting, which may not be the easiest. In r²SCAN and PBEsol the value is within 0.05 eV of zero. They span 0.14 eV, or 156% of the largest."}, "with_the_guest_on_the_face_of_the_other_material": "No value is given. That parting may be the easier one.", "notes_on_the_results": {"doubts": ["In r²SCAN, on the faces, the cell without the guest is magnetic, which may be an artefact.", "The clean IrAl parts more easily within itself, so this isn't where the joint would break, and its own atoms may also gain by staying on the other face.", "So its faces are metastable, and the value of a guest that disturbs them is unsure by up to about 3.0 eV."]}}, "structure": {"about": "The lowest form at the interface, relaxed in r²SCAN, in Å, from the guest outwards. The interface is normal to z.", "cell": [[0.0, 8.467, 0.0], [-14.968, 0.0, 0.0], [-0.596, -0.987, 24.381]], "atoms": "C 0.00 0.00 0.00; Ir 0.04 -1.64 -0.81; Ir 1.43 0.76 -1.15; Ir -1.45 0.60 -1.23; Al -0.25 2.75 -0.58; O -1.67 1.39 2.28; O -2.87 -0.81 1.31; O 2.82 -1.20 1.24; Al -2.92 1.14 1.09; Al -0.03 0.58 -3.31; Al 2.82 -1.72 -0.62; O 0.01 3.15 1.24; Al 3.27 0.49 0.84; Al -3.04 -1.48 -0.46; O 1.26 -0.48 3.23; Al 0.41 -3.56 0.87; Si -0.62 2.51 2.66; Si 2.08 -1.73 2.64; O 1.11 -2.95 2.31; Ir -1.52 -1.54 -3.26; Ir 1.43 -1.57 -3.30; Ir -1.64 -3.60 -1.17; Ir -3.05 2.68 -0.89; O 0.55 1.98 3.65; Al 3.14 2.73 -1.10; Ir 1.48 -3.82 -1.31; Al 2.92 0.54 -3.30; Si -3.11 -1.70 2.70; Al -3.09 0.54 -3.23; Ir 1.48 2.65 -3.33; O 3.68 1.43 2.19; Ir -1.58 2.67 -3.29; Si 1.10 0.64 4.38; Ir 4.36 0.45 -1.30; O -1.84 -2.12 3.65; Ir -4.64 0.48 -1.10; Al -0.09 -3.70 -3.23; O -1.33 3.80 3.32; O -4.07 2.63 1.97; O -3.77 -3.08 2.21; O 3.24 -2.15 3.68; O -4.02 -0.68 3.57; O 0.05 0.13 5.51; Al -0.06 -1.56 -5.35; Ir -1.55 0.55 -5.40; Ir 1.44 0.54 -5.44; Al -3.73 4.14 1.02; Al -3.05 -3.64 -3.25; O 2.53 0.88 5.09; Ir 4.41 -1.56 -3.37; Al 2.95 -3.68 -3.34; Si -1.39 -3.48 4.42; Ir -4.56 -1.54 -3.29; Ir 4.44 -3.56 -1.31; Ir -4.56 -3.54 -1.21; O -2.53 0.63 5.34; Si 4.74 2.55 2.61; Al -0.05 2.67 -5.36; O 0.05 -3.27 5.10; Ir 4.48 2.67 -3.32; Ir -4.54 2.67 -3.31; Al 5.93 -1.51 -1.15; Si -4.01 0.37 4.80; Al -3.05 -1.55 -5.31; Al 2.92 -1.57 -5.40; O 3.95 3.85 3.15; Al -6.35 0.51 0.85; Al -6.18 -1.73 -0.46; Si -1.31 0.31 6.35; Ir 5.88 2.64 -0.89; O 5.66 3.01 1.33; Si -5.32 2.40 3.02; O -4.63 1.79 4.34; Al 2.93 2.66 -5.39; Ir -1.55 -3.68 -5.39; Al -6.01 2.77 -1.12; Ir 1.43 -3.69 -5.42; Al -3.03 2.67 -5.36; Si 3.72 -3.55 4.34; Al 5.92 0.55 -3.32; O -6.59 -1.22 1.36; Al -6.03 0.56 -3.25; O -6.33 1.40 2.30; Ir 4.43 0.55 -5.44; Ir -4.54 0.56 -5.40; Si 3.68 0.28 6.07; Al 5.96 -3.82 0.73; O 5.75 2.05 3.77; O 6.31 -2.76 2.03; O 2.57 -4.09 5.34; O 6.50 -0.38 3.09; O -2.42 -3.95 5.58; Si 1.17 -3.86 6.11; O 5.08 0.05 5.30; O -1.67 -1.03 7.18; O 0.72 3.19 6.74; O 3.26 -1.16 6.68; Ir 7.42 0.53 -1.27; Al -0.05 0.57 -7.54; Si 6.24 0.63 4.34; O -1.19 1.54 7.40; Al 5.93 -3.65 -3.32; O -4.99 -0.17 5.96; Al -6.03 -3.66 -3.28; Ir -1.56 -1.55 -7.47; Ir 1.44 -1.58 -7.51; O -6.08 3.77 3.37; O -4.91 -3.31 5.28; Ir 4.43 -3.69 -5.45; Si 7.32 -1.67 2.58; O 1.34 -2.79 7.32; Ir -4.54 -3.68 -5.40; O 5.09 -3.31 5.16; O -6.77 -2.21 3.82; Ir -1.54 2.67 -7.48; Ir 1.44 2.68 -7.51; Al 2.93 0.55 -7.56; Al -3.05 0.57 -7.53; Al 5.93 -1.56 -5.38; Al -6.02 -1.55 -5.36; Ir 7.44 -1.55 -3.34; Si -3.83 -3.80 6.35; Ir 7.39 -3.63 -1.30; O 3.87 1.31 7.30; Al -0.06 -3.68 -7.55; Si -0.14 2.62 7.99; Si 2.35 -1.69 7.91; Al 5.94 2.67 -5.40; Al -6.05 2.67 -5.35; Ir 7.39 2.68 -3.27; Si -6.30 -3.58 4.52; O 1.57 -0.45 8.52; O -3.71 -2.69 7.51; Si -2.73 -1.65 8.24; Ir 4.43 -1.55 -7.51; Ir -4.53 -1.56 -7.46; Al -3.03 -3.66 -7.50; Al 2.94 -3.67 -7.56; O -4.32 3.29 7.07; O -7.36 0.84 5.18; Si -6.45 0.34 6.41; Ir 4.43 2.66 -7.52; Ir -4.55 2.68 -7.47; Ir 7.43 0.55 -5.42; O 0.80 1.93 9.10; O 5.65 3.13 6.78; O -0.94 3.84 8.66; Si 6.12 -3.89 6.25; Si 4.72 2.51 7.95; Al 5.94 0.56 -7.54; O -3.70 -0.51 8.87; Al -6.03 0.56 -7.51; Al -0.07 -1.55 -9.57; Ir -1.56 0.59 -9.58; Ir 1.46 0.55 -9.60; Si 0.95 0.44 9.71; O -6.28 1.55 7.48; Ir 7.44 -3.68 -5.42; O 3.24 -2.35 9.08; O -1.98 -2.39 9.44; O 3.76 3.63 8.56; Al -0.03 2.64 -9.70; Si -5.32 2.64 8.16; O -7.39 -4.06 5.60; O -7.16 -0.92 7.09; O 6.16 -2.90 7.54; O -0.43 -0.19 10.20; Al -3.03 -1.57 -9.64; Al 5.92 -3.67 -7.54; Al 2.94 -1.57 -9.71; Al -6.04 -3.67 -7.53; Al -3.06 2.69 -9.56; Ir -1.54 -3.68 -9.60; Ir 1.44 -3.69 -9.63; Al 2.97 2.67 -9.65; O -4.43 1.93 9.32; Ir 4.43 0.54 -9.64; Ir -4.54 0.56 -9.59; Ir 7.43 -1.56 -7.48; O 5.94 -0.66 8.93; Si -1.56 -3.87 9.93; Si -3.98 0.56 10.01; Ir 7.43 2.68 -7.48; Si 6.95 -1.68 8.22; O 5.67 1.95 9.14; Si 3.43 -3.80 9.77; Ir -4.53 -3.65 -9.55; Ir 4.43 -3.67 -9.61; O 1.90 0.52 11.05; Al -6.04 -1.55 -9.56; Al 5.95 -1.58 -9.62; O -2.74 0.51 11.11; O -6.28 3.74 8.85; O -2.79 3.76 10.53; Si 5.88 0.59 9.96; Al 5.95 2.68 -9.61; Al -6.03 2.66 -9.59; O 2.19 -4.30 10.63; Ir 1.29 -1.35 -11.59; Ir -1.49 -1.35 -11.57; O -0.55 -3.69 11.21; O -6.97 -2.23 9.34; Al -1.02 -0.23 11.82; O 4.69 0.34 11.05; Ir -1.69 2.84 -11.58; Ir 1.55 2.75 -11.64; Ir 7.43 0.57 -9.57; Al -3.13 0.56 -11.83; O -5.10 0.11 11.14; Al 2.97 0.48 -11.95; O 4.69 -3.62 10.81; Si -6.51 -3.62 9.99; O -5.15 -3.46 10.87; Ir -4.61 -1.43 -11.57; Ir 4.55 -1.50 -11.64; Al -0.03 4.68 -11.75; Ir 7.43 -3.67 -9.59; Ir -4.51 2.93 -11.55; Ir 4.56 2.92 -11.59; Al 2.88 -3.57 -12.02; Al 5.90 0.60 -11.79; Al -3.90 -4.45 11.85; O -7.71 0.68 10.84; Al -6.07 -3.63 -11.71; Al -6.69 -0.26 12.01; Ir 7.52 -1.32 -11.57; Al 5.58 -4.56 12.03; Ir 7.47 2.79 -11.57; O -7.62 -4.07 11.14"}, "notes_on_the_results": {"doubts": ["The clean interface is only metastable. ", "In r²SCAN, at the interface, the cell without the guest is magnetic, which may be an artefact."]}, "run_times": ["relaxations with the learned potential PET-MAD, which propose the guest's sites, 4 runs (128 to 228 atoms): 88 to 1,517 s each on 16 vCPUs (AMD EPYC, Intel Xeon).", "r²SCAN relaxation, 4 runs (128 to 129 atoms): 139 to 311 s each on 8 vCPUs (AMD EPYC).", "r²SCAN single point, with a search for lower electronic states, in the DFT code, 4 runs (128 to 229 atoms): 34 to 249 s each on one H200.", "r²SCAN single point, with a search for lower electronic states, in the DFT code, 3 runs (128 to 129 atoms): 322 to 356 s each on 16 vCPUs (AMD EPYC).", "PBEsol stresses of the perfect crystal, for its lattice, in the DFT code (2 atoms): 8 s on 16 vCPUs (AMD EPYC).", "PBEsol single point, with a search for lower electronic states, in the DFT code, 2 runs (128 to 129 atoms): 87 to 143 s each on 16 vCPUs (AMD EPYC).", "RPBE stresses of the perfect crystal, for its lattice, in the DFT code (2 atoms): 8 s on 16 vCPUs (AMD EPYC).", "RPBE single point, with a search for lower electronic states, in the DFT code (129 atoms): 141 s on 16 vCPUs (AMD EPYC).", "RPBE single point, with a search for lower electronic states, in the DFT code, 5 runs (128 to 229 atoms): 27 to 86 s each on one H200.", "r²SCAN relaxation, 5 runs (228 to 229 atoms): 20 to 34 s each on one H200.", "r²SCAN relaxation, 11 runs (228 to 229 atoms): 298 to 600 s each on 16 vCPUs (AMD EPYC, Intel Xeon).", "r²SCAN single point, with a search for lower electronic states, in the DFT code, 6 runs (229 atoms): 835 to 2,325 s each on 32 vCPUs (AMD EPYC, Intel Xeon).", "PBEsol single point, with a search for lower electronic states, in the DFT code, 4 runs (228 to 229 atoms): 28 to 55 s each on one H200.", "r²SCAN relaxation, 6 runs (228 to 433 atoms): 25 to 35 s each on one H100.", "r²SCAN single point, with a search for lower electronic states, in the DFT code, 5 runs (129 to 433 atoms): 40 to 173 s each on one H100.", "PBEsol single point, with a search for lower electronic states, in the DFT code (229 atoms): 2,150 s on 60 vCPUs (Intel Xeon).", "RPBE single point, with a search for lower electronic states, in the DFT code (229 atoms): 1,960 s on 60 vCPUs (Intel Xeon)."]}